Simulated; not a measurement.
{"formula": "RbTh2(PO4)3", "space_group": "C2/c", "property": "refractive index and optical absorption", "method": {"name": "r²SCAN by independent particles, moved to HSE06's gap, without excitons, local fields, phonons or spin–orbit coupling", "program": "dft", "known_error": "In our tests on 54 crystals with direct gaps over 1.2 eV, it missed the refractive index measured below the gap by 3% on average, while Abbe numbers were about a quarter too high, and absorption near the edge was often only half the measured."}, "notes": ["The onsets share the error of HSE06's gap. In our tests on 19 crystals other than halides to which it gave over 6 eV, HSE06 missed the measured gap, mostly an edge of absorption, by 0.65 eV on average, and was usually too narrow.", "The remaining notes are on the crystal's structure and ground state.", "The gap in r²SCAN is typically 20 to 30% too narrow, by our tests."], "structure": {"cell": {"a": 17.826, "b": 6.913, "c": 8.164, "beta": 102.45}, "sites": [["Rb", "4e", 0, 0.0947, 0.25], ["Th", "8f", 0.1542, 0.4067, 0.0331], ["P", "4e", 0, 0.5957, 0.25], ["P", "8f", 0.1915, 0.0899, 0.6822], ["O", "8f", 0.0264, 0.2841, 0.9099], ["O", "8f", 0.0715, 0.47, 0.2443], ["O", "8f", 0.1444, 0.0953, 0.1517], ["O", "8f", 0.1547, 0.2546, 0.5697], ["O", "8f", 0.2035, 0.1518, 0.8701], ["O", "8f", 0.224, 0.4496, 0.3302]], "relaxed_in": "r²SCAN", "starting_structure": "a calculated one from the Materials Project"}, "values": {"refractive_index_at_long_wavelengths": 1.72, "electronic_permittivity": 2.95, "refractive_index_at_589_nm": 1.73, "refractive_index_at_589_nm_by_polarisation": {"at 32° from c": 1.71, "along b": 1.74, "at 44° from a": 1.75}, "birefringence_at_long_wavelengths": 0.037, "birefringence_at_589_nm": 0.038, "abbe_number": 70, "onset_of_direct_absorption_at_1_per_μm_eV": 7.12, "onset_above_band_gap_eV": 0.15, "onset_of_direct_absorption_at_10_per_μm_eV": 7.41, "direct_absorption_at_589_nm_per_μm": 0, "efficiency_of_an_ideal_solar_cell_0.5_μm_thick_by_direct_absorption_percent": 0.0}, "ground_state": {"method": "r²SCAN", "program": "dft", "energy_above_hull_meV_per_atom": 0, "magnetic_order": "none"}, "notes_on_the_results": {"notes": ["Every transition is moved up by 1.68 eV, which makes the least direct gap 7.00 eV, as in HSE06. The band gap in HSE06 is 6.97 eV, and without phonons nothing is absorbed between the two.", "The transition across r²SCAN's least direct gap, at Γ, is forbidden or nearly so: its Kane energy 2|p|²/m is under 0.01 eV. The first transition at that point whose mean Kane energy is 1 eV or more lies 2.15 eV higher.", "The polarisations' onsets lie close together: their spread, from where one reaches 1 per μm to where all do, is 0.06 eV.", "Up to 14 eV, the mean ε₂, smoothed, has peaks of 1.8 at 7.8 eV and 3.9 at 12.1 eV."]}, "run_times": {"this_property": ["HSE06 single point with band energies (36 atoms, 15 k-points, bands at 8 k-points): 58 s on 16 vCPUs (AMD EPYC).", "r²SCAN single point with independent-particle optics, 2 runs (36 atoms, 36 k-points): 19 s (1 k-point for the optics, 115 empty bands) and 8.3 min (154 empty bands) on 16 vCPUs (AMD EPYC).", "Together these used 2.6 vCPU-hours."]}}